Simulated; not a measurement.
{"step": "SiFI* → SiI* + F*", "face": "C49-TiSi₂(021)", "about": "Part of a network of reactions for the thermal atomic layer deposition of TiSi2 on itself. The slab was cut from the crystal at rev-vdW-DF2's lattice (a = 3.537, b = 13.585, c = 3.572 Å), and is 8.6 Å thick, with its lowest 56% of atoms held and Si outermost. In rev-vdW-DF2 it had the lowest surface energy, by only 0.1%, of 34 endings of 9 low-index faces that aren't polar, each in its smallest cell, at chemical potentials midway between those of the film's equilibria with its two neighbouring solids. In rev-vdW-DF2's tests of this slab with Cl, CO and an adatom, a finer k-mesh than the energies' moved an energy of adsorption by up to 0.010 eV (0.7%), a wider cell (where the site was the same) by 0.01 eV (0.8%), and more held layers by 0.04 eV (3.3%), where the percentages are of those energies' mean size. By rev-vdW-DF2's static energies this ending would take up more Si even at the film's Si-poor limit, so a lone fragment here binds to a face that would probably be partly covered. The solid TiSi2 of a cycle's reactions is the usual form, against which this one's static energy is -0.015 eV an atom in rev-vdW-DF2. The film is taken to be this form of the crystal, though it may grow in another, or be amorphous.", "method": "Plane-wave PAW DFT in our DFT code. rev-vdW-DF2 made the structures and vibrations, from starts that learned potentials proposed, and r²SCAN+rVV10, optB88-vdW and RPBE are single points on those structures. optB88-vdW is close kin to rev-vdW-DF2, so their agreement shows little, and RPBE has no dispersion, so it binds large fragments too weakly. A star marks what is adsorbed. Each fragment is alone in its cell on a clean face, where a film that grows is crowded and rough. Energies are electronic, with no zero-point energy unless they say so. The slab is Ti30Si60, with its lowest 50 atoms held, in a cell of 1.36 nm² by 25 Å, with a dipole correction. Its k-mesh is 2×2 shifted for structures and 3×3 for energies, which are extrapolated from a Gaussian smearing of 0.2 eV. Each energy had a search for lower electronic states. rev-vdW-DF2's also tested for a magnet, and the other methods have spin only where it found one. Wavenumbers are with the slab held still, so by the reduced mass the stretch of a bond to one of its atoms is too low, by up to about half where that atom is much the lighter. Reactants and products are each at their lowest found, and apart, from runs that aren't among those timed here. Atoms count as bonded within 1.22 times the sum of their covalent radii plus 0.1 Å, and hollows of different stacking aren't told apart.", "search": "The learned potential PET-MAD began 18 scans and 40 guesses with the bonds half made, and refined the lowest, which it also tried at 24 other places. Another learned potential climbed from 32 copies of the lowest tops. DFT tried 3 of the lowest paths, and a lower one may exist. Moves between sites and conformers are taken to be faster than the step. One calculator jumped between all these structures, which is the likely cause of any warning on its trajectory's energy.", "known_errors": ["Against 15 barriers of small molecules on Ru, Rh, Ir and NiAl, derived from measurements (three are those of functionals that match molecular beams, one of them RPBE), the mean absolute error was 0.41 eV (46% of the mean size) in rev-vdW-DF2, 0.50 (55%) in r²SCAN+rVV10, 0.35 (39%) in optB88-vdW and 0.16 (18%) in RPBE. On average rev-vdW-DF2 put the 7 from the gas 0.56 eV (77%) too low, the 5 splittings on the surface 0.29 eV (31%) too low and the 3 recombinations 0.28 eV (22%) too high. In rev-vdW-DF2, 29 differences between them of over 0.2 eV (0.87 on average) were 58% off, and 86% had the right sign. So rev-vdW-DF2 missed our pass mark (0.2 eV and 25%, with differences under 50% off and 85% right in sign). RPBE met it. Trends between faces are barely tested. No measured case had a halogen, a precursor or a large ligand, or was on Mo or a silicide.", "A random 162 steps were searched again on PET-MAD alone, about three times as hard and from another seed. In rev-vdW-DF2 its top was over 0.1 eV lower (about 14% of a typical barrier) in 24, and that much higher in 11. Only 10 of the lower ones were converged saddles that lead to the products, and those were at most 0.5 eV lower.", "As a test of the program alone, VASP made r²SCAN+rVV10 single points on the same structures for 1099 steps of smaller fragments without spin. Its barriers differed from our DFT code's by a mean 0.004 eV (0.6% of their mean size), and by at most 0.03."], "outcome": "The top is a saddle that was converged on DFT's forces, with a negative curvature along its mode. DFT relaxations from its two sides gave the structures before and after it. Those could stop at 0.05 eV/Å, so either may be a shelf and no true minimum.", "top_above_the_reactants_eV": {"rev-vdW-DF2": 0.78, "r²SCAN+rVV10": 0.92, "optB88-vdW": 0.81, "RPBE": 0.78, "range": "0.14 eV, 17% of their mean size (0.14 eV without RPBE)"}, "reaction_energy_eV": {"rev-vdW-DF2": -0.24, "r²SCAN+rVV10": -0.23, "optB88-vdW": -0.16, "RPBE": -0.17, "range": "0.08 eV, 40% of their mean size (0.08 eV without RPBE)", "signs": "agree"}, "rates": {"about": "By transition-state theory, at kT/h over the highest in free energy of the top and the two sides, with no tunnelling, diffusion or count of equivalent paths. Where two fragments meet, a constant is per site, and is to be multiplied by both coverages. The adsorbate's atoms vibrate harmonically on a rigid slab, with imaginary modes and those under 50 cm⁻¹ raised to that, which understates the entropy of what is loosely bound.", "°C": [200, 300, 400], "forward": {"rev-vdW-DF2_zero_point_change_to_the_top_eV": -0.03, "rev-vdW-DF2_prefactor_over_the_top_at_300_°C_per_s": "4.6e+12", "log10_rate_constant_per_s": {"rev-vdW-DF2": [4.7, 6.1, 7.1], "r²SCAN+rVV10": [3.2, 4.9, 6.1], "optB88-vdW": [4.3, 5.8, 6.9], "RPBE": [4.7, 6.1, 7.1], "range": [1.5, 1.2, 1.0], "range_without_RPBE": [1.5, 1.2, 1.0]}}, "backward": {"rev-vdW-DF2_zero_point_change_to_the_top_eV": -0.02, "rev-vdW-DF2_prefactor_over_the_top_at_300_°C_per_s": "5.5e+12", "log10_rate_constant_per_s": {"rev-vdW-DF2": [2.1, 4.0, 5.3], "r²SCAN+rVV10": [0.6, 2.7, 4.2], "optB88-vdW": [2.5, 4.3, 5.6], "RPBE": [2.8, 4.6, 5.8], "range": [2.2, 1.9, 1.6], "range_without_RPBE": [1.9, 1.6, 1.4]}}}, "in_rev-vdW-DF2": {"apart": {"SiFI*": "Si to 2 Si", "F*": "F to 1 Si and 1 Ti", "SiI*": "Si to 4 Si and 2 Ti"}, "along_the_path": {"before": {"eV_against_the_top_on_the_structures_mesh": -0.42, "parting_F1–Si2_Å": 1.63, "bonded": "Si to 2 Si and 1 Ti"}, "top": {"eV_against_the_top_on_the_structures_mesh": 0.0, "parting_F1–Si2_Å": 2.12, "bonded": "F to 1 Si; Si to 3 Si and 1 Ti"}, "after": {"eV_against_the_top_on_the_structures_mesh": -0.3, "parting_F1–Si2_Å": 3.16, "bonded": "F to 1 Si; Si to 2 Si and 1 Ti"}}, "at_the_top": {"bonds_to_the_slab_Å": {"F1–Si(s)": [1.78], "Si2–Si(s)": [2.38, 2.73, 2.85], "Si2–Ti(s)": [2.48]}, "own_bonds_Å": {"F1–Si2": 2.12, "Si2–I3": 2.46}, "bader_charge_e": -0.71, "bader_charges_e": {"F1": -0.89, "Si2": 0.57, "I3": -0.39}, "work_function_eV": {"clean": 4.95, "with_it": 4.95}, "d_band_centre_of_the_bonded_atoms_when_clean_eV": 1.01, "largest_move_of_a_slab_atom_Å": 0.1, "wavenumbers_cm-1": "175i 23 39 88 132 153 208 400 437", "structure_Å": "F1 0.00 0.00 1.69; Si2 2.00 0.25 1.04; I3 2.82 0.01 3.34; Si(s) -0.58 -0.50 0.08; Ti(s) 1.76 -0.47 -1.32; Si(s) 1.61 2.21 -0.26; Si(s) 4.35 -0.18 -0.27"}}, "run_times": ["a search for a fragment's poses with the learned potential PET-MAD (93 atoms): 567 s on 16 vCPUs (AMD EPYC).", "a search for a step's saddles with the learned potential PET-MAD (93 atoms): 2,280 s on 16 vCPUs (Intel Xeon).", "rev-vdW-DF2 search for a saddle and its ends in our DFT code, with the learned potential PET-MAD choosing the steps, 2 runs (93 atoms): 403 to 1,004 s each on 16 vCPUs (AMD EPYC, Intel Xeon).", "rev-vdW-DF2 relaxation of a slab in our DFT code (90 atoms): 52 s on 16 vCPUs (Intel Xeon).", "rev-vdW-DF2 single point on a slab in our DFT code, with a search for lower electronic states, 3 runs (90 to 93 atoms): 31 to 283 s each on 16 vCPUs (AMD EPYC, Intel Xeon).", "r²SCAN+rVV10 single point on a slab in our DFT code, with a search for lower electronic states, 2 runs (90 to 93 atoms): 119 to 223 s each on 16 vCPUs (AMD EPYC).", "optB88-vdW single point on a slab in our DFT code, with a search for lower electronic states, 2 runs (90 to 93 atoms): 33 to 68 s each on 16 vCPUs (AMD EPYC, Intel Xeon).", "RPBE single point on a slab in our DFT code, with a search for lower electronic states, 2 runs (90 to 93 atoms): 33 to 44 s each on 16 vCPUs (AMD EPYC).", "searches for saddles and their ends with a learned potential, and not DFT (93 atoms): 16 s on one shared H100.", "rev-vdW-DF2 force constants of an adsorbate by finite differences in our DFT code (93 atoms): 557 s on 16 vCPUs (Intel Xeon)."]}